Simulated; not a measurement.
{"formula": "C11H20N2O", "space_group": "P2_1", "property": "Bader charges", "method": {"name": "r²SCAN+rVV10, with Bader's analysis of the density", "program": "our DFT code", "known_error": "In our tests on over 100 crystals, our DFT code's and VASP's mean charges of an element differed by 0.01 e in the median, and by about 0.3 e at most, in perchlorates, where our DFT code's match a calculation with all the electrons."}, "notes": ["Sites are numbered by element in the order of the structure's list, and are given only where an element's atoms differ by 0.05 e or more.", "A Bader charge is not an oxidation state: in a salt it's usually smaller, and in an alloy it also counts how the atoms share the space.", "Our own script averages the atoms' charges, and gives any maximum of the density on a bond between two like atoms of a non-metal or metalloid to those atoms.", "The remaining notes are on the crystal's structure and ground state.", "In a crystal of molecules, the gap in r²SCAN+rVV10 was typically 35 to 45% narrower than by G₀W₀ in our tests."], "structure": {"cell": {"a": 6.067, "b": 8.733, "c": 9.664, "beta": 92.3}, "sites": [["C", "2a", 0.0172, 0, 0.3511], ["C", "2a", 0.0385, 0.3341, 0.6822], ["C", "2a", 0.0733, 0.2178, 0.0935], ["C", "2a", 0.0723, 0.4623, 0.2132], ["C", "2a", 0.1423, 0.7556, 0.6966], ["C", "2a", 0.2414, 0.2827, 0.6063], ["C", "2a", 0.313, 0.2378, 0.0562], ["C", "2a", 0.3118, 0.491, 0.1801], ["C", "2a", 0.3659, 0.5568, 0.6016], ["C", "2a", 0.3747, 0.407, 0.049], ["C", "2a", 0.4329, 0.3927, 0.635], ["H", "2a", 0.0402, 0.014, 0.8661], ["H", "2a", 0.0357, 0.7655, 0.9901], ["H", "2a", 0.03, 0.0975, 0.1033], ["H", "2a", 0.0327, 0.5134, 0.3117], ["H", "2a", 0.0652, 0.0088, 0.4617], ["H", "2a", 0.0686, 0.321, 0.7942], ["H", "2a", 0.1047, 0.7638, 0.3475], ["H", "2a", 0.1573, 0.0393, 0.294], ["H", "2a", 0.202, 0.2824, 0.4944], ["H", "2a", 0.2875, 0.1654, 0.635], ["H", "2a", 0.2902, 0.4593, 0.9583], ["H", "2a", 0.3284, 0.5678, 0.4895], ["H", "2a", 0.3386, 0.1818, 0.9568], ["H", "2a", 0.3371, 0.6146, 0.169], ["H", "2a", 0.4196, 0.1799, 0.1342], ["H", "2a", 0.4185, 0.4522, 0.267], ["H", "2a", 0.4289, 0.8622, 0.4284], ["H", "2a", 0.4882, 0.3856, 0.7445], ["H", "2a", 0.4482, 0.9187, 0.9663], ["H", "2a", 0.4982, 0.6375, 0.627], ["O", "2a", 0.2601, 0.8516, 0.6424], ["N", "2a", 0.0298, 0.2983, 0.2221], ["N", "2a", 0.1734, 0.6003, 0.6791]], "relaxed_in": "r²SCAN+rVV10", "starting_structure": "a measured one from the Crystallography Open Database"}, "values": {"mean_charges_e": {"C": 0.31, "H": 0.01, "O": -1.25, "N": -1.21}, "charges_of_unlike_sites_e": {"C1": 0.34, "C2": 0.03, "C3": 0.36, "C4": 0.36, "C5": 1.89, "C6": 0.01, "C7": 0.02, "C8": 0.01, "C9": 0.35, "C10": 0.02, "C11": 0.01, "H1": -0.01, "H2": -0.01, "H3": 0.03, "H4": 0.05, "H5": 0.04, "H6": -0.02, "H7": 0.01, "H8": 0.03, "H9": 0.0, "H10": 0.02, "H11": -0.01, "H12": 0.0, "H13": 0.0, "H14": -0.01, "H15": 0.01, "H16": 0.06, "H17": 0.05, "H18": -0.02, "H19": -0.01, "H20": 0.05}, "mean_basin_volumes_Å3": {"C": 7.6, "H": 6.6, "O": 16.6, "N": 11.0}}, "ground_state": {"method": "r²SCAN+rVV10", "program": "our DFT code", "energy_above_hull_meV_per_atom": 94, "magnetic_order": "none"}, "notes_on_the_results": {"notes": ["The remaining notes are on the crystal's structure and ground state.", "Its volume ends 7% smaller than in the measured structure from which it began. The calculation leaves out thermal and zero-point expansion."]}, "run_times": {"this_property": ["Our DFT code, r²SCAN+rVV10 single point with Bader charges (68 atoms, 72 k-points): 32 s on 16 vCPUs (AMD EPYC)."]}}